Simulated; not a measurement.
{"title": "Selective deposition: binding and first reactions of GeH₄ [germane] on Si₀.₅Ge₀.₅(100)-(2×1), with one H on each dimer atom", "notation": "A star marks what is bound to the surface.", "series": [{"series": "Selective deposition: GeH₄ [germane] on each surface", "what_changes": "the surface"}, {"series": "Selective deposition: each precursor on Si₀.₅Ge₀.₅(100)-(2×1), with one H on each dimer atom", "what_changes": "the precursor"}], "method": {"slab": "The slab was cut from the bulk crystal, with 7 atomic layers and an H-capped back. The lowest 2 layers and their H are held. For this record DFT relaxed all but the 32 held atoms of the slab's 80 (Ge₂₈Si₂₈H₂₄), in a periodic cell of 11.07 by 11.07 Å at 90° (1.22 nm²) that is 27.5 Å high.", "dft": "Plane-wave PAW DFT, with a cutoff of 510 eV (around which the plane waves fade out), a 2×2 mesh of k-points shifted from Γ by 0.5 and 0.5 of a step, Gaussian smearing of 0.01 eV and a dipole correction. Each gas is one molecule in a box, at the same cutoff. Structures were converged on r²SCAN+rVV10's own forces, to 0.03 eV/Å unless a doubt says otherwise, by our optimiser, in which a learned potential only chooses the next point. Each energy is then a single point with a search for lower electronic states, magnetic ones included. The values in HSE06-D3(BJ), optB88-vdW, rev-vdW-DF2 and ωB97M-V are such single points on r²SCAN+rVV10's structures, and not those methods' own minima or saddles. ωB97M-V was run only where r²SCAN+rVV10 gives the slab a gap of over 1.2 eV in all the states concerned.", "search_for_poses": "Poses of the whole molecule were proposed by the learned potential PET-MAD-S 1.6.0 and another learned potential, from 208 starts and by brief heating. DFT relaxed 7 of the lowest. The bound state is the lowest that stayed whole, of those and of the reactions' own starts, and a lower one may exist.", "search_for_reactions": "The sorts of reaction were chosen by rule, from the molecule's groups and the face's sites. Each was searched with the potential PET-MAD (PET-MAD-S 1.6, learned from r²SCAN without spin), with D3(BJ) added, from many docked starts at a few sites of each kind and from the lowest poses, by climbing from half-made bonds and by driving them. A second search with a learned potential proposed further paths. DFT followed the likeliest paths of the likeliest sorts, going by their tops and by how firmly their products are held. A product is its own path's, and a lower one may lie at another site. A saddle has a negative curvature in DFT, and was followed down on both sides. No barrier was searched for between the gas, the bound state and a path's own start. A lower path, or another reaction altogether, may exist.", "warnings": "The optimiser's points go through the program's interface for dynamics, which can warn of a trajectory's energy whenever the search jumps to an unrelated structure. A real change of electronic state at a given structure shows against its single point, and is then listed as a doubt.", "states": "All of these are r²SCAN+rVV10's, unless a key names another method. An atom's number is its place in the cell, and a bonded neighbour is any atom within about 1.3 times the sum of the covalent radii, which at a saddle can be a mere contact. Energies count from the surface before the step, with any arriving gas far away. An imaginary wavenumber is from DFT's curvature along a direction that the optimiser's model gave, so its size is a lower limit. Bader's charges are left out where their basins were doubtful, and on a slab with covalent bonds between like atoms, where their signs can mislead. Löwdin's are on another scale, and are too positive by the electrons that their orbitals miss, as their mean shows. A slab's gap and edges are those of the whole thin slab at its k-points, surface states and underside included, so they aren't the material's own. Those points omit Γ, so they can overstate even the slab's gap, and serve only to compare states. Where a molecule has no bound empty level, its LUMO is a state of its box. The dipole is the whole cell's, and is positive where its positive end is on top. Lists of vibrations hold the other atoms still, and so can give a smaller imaginary one. Positions are those of the molecule and the atoms that hold it, with the vacuum along +z."}, "known_errors": ["This method's transition states missed our check against measurements: r²SCAN+rVV10 put 18 of 19, mostly of small molecules on silicon and metals, lower against the gas than experiments do, and was off by 0.38 eV on average (76% of their mean size, or 3.7 decades in a rate at 250 °C), and rev-vdW-DF2 by 0.30 eV (59%). A second check judged r²SCAN+rVV10's mean errors by pass marks that we fixed beforehand. Its measurements are mostly of small molecules, and its desorptions mostly of weakly bound ones, near 200 K. The 55 free-energy barriers to desorption from metals were 22% off, mostly too high, which passes, but is no better than guessing one value for all (rev-vdW-DF2 was 30% off, mostly too low, and misses). Without Au and Ag r²SCAN+rVV10's error is 32%, which would miss. The 31 on bare oxides and graphite were 18% off, which passes (rev-vdW-DF2 was 29% off, and misses). The 20 prefactors of desorption were 1.5 decades off, mostly too high, which only just passes, but is no better than guessing one value for all. The 16 free-energy barriers to a first reaction on metals were 26% off, mostly too low, which misses (rev-vdW-DF2 was 26% off, mostly too low, and misses). The 14 free-energy barriers to a layer's decomposition on metals were 51% off, mostly too high, which misses, and is no better than guessing one value for all (rev-vdW-DF2 was 50% off, and misses). The worst was four times too high, in a perfect layer that left its fragments no free site, and 3 more layers gave no value. The 10 chances that a precursor reacts at a collision were 4.2 decades off, too high in 8, which misses, and is no better than guessing one value for all (rev-vdW-DF2 was 4.0 decades off, too high in 8, and misses). About half of those references are our estimates from the dose that saturates a face, whereas the calculation is for its best site. The 12 chances that H₂ or CH₄ reacts at a collision with a metal were 1.6 decades off, too high in 12, which passes (rev-vdW-DF2 was 1.0 decades off, too high in 10, and passes). The 43 full layers' densities were 27% off, which misses. On metals the outcome was right for 42 of 43 molecules that react on heating, and 18 of 27 that leave whole, which misses. Another 5 of its slowest cases hadn't ended. No rate was checked for a precursor of Mo, Ru or Hf, on a native oxide, or for any precursor on a layer.", "In r²SCAN+rVV10, 39 bound states moved by 0.02 eV on average (1% of the binding), and by 0.2 eV at most. The tops of 34 fastest reactions moved by 0.11 eV (11% of the barrier): four were lower by 0.1 to 0.5 eV, and three were higher, the worst by 0.8 and 1.2 eV. Once a slower reaction's top fell by 0.5 eV, which made it the fastest. Both searches share their potentials and their rules for sites, so they can miss the same path.", "Outside the rates, energies are electronic ones, extrapolated to no smearing, with no zero-point, thermal or entropy terms and no spin–orbit coupling. They hold for this slab and coverage, and the slab's size wasn't varied for this case.", "The face is one ideal slab, without steps, defects or impurities other than any that its description names, and it carries one such molecule in each cell.", "These are calculated steps on ideal slabs, and no forecast of whether or where a film grows, even where the methods agree. A rule that we built on such steps called 22 of 50 published cases of selective deposition rightly (44%), where always saying “no selectivity” gets 25.", "Our H-terminated SiGe(100) is taken to keep all its H, but a dimer's loss of H₂ costs only 1.7 eV on average in r²SCAN+rVV10. So a hot face has some bare dimers, whose reactions are left out, and can outweigh those that are given."], "doubts": ["The alloy is one random arrangement, with each layer half Ge and every dimer Si–Ge, whereas Ge gathers at a real face."], "binding": {"value": {"quantity": "adsorption energy, which is negative where it binds. With its sign turned it's the barrier to desorption, if none lies in the way of adsorption", "eV": {"r²SCAN+rVV10": -0.21, "HSE06-D3(BJ)": -0.32, "optB88-vdW": -0.27, "rev-vdW-DF2": -0.2, "ωB97M-V": -0.28}, "agreement": "The slab's 5 methods with dispersion agree on the sign, and span 0.12 eV, or 57% of r²SCAN+rVV10's value."}, "relaxed_poses_above_the_lowest_in_r²SCAN+rVV10_eV": "0.00, 0.00, 0.00, 0.00, 0.00, 0.00, 0.00. These are the relaxations' own energies, before any search for a lower magnetic state.", "held_by": "no bond or hydrogen bond, going by distances", "shortest_distances_Å": {"its Ge to the face's H": 3.1}, "states": {"the surface alone": {"bonded_neighbours_Å": {"H77": "Si53 1.49", "H80": "Ge56 1.54"}, "loewdin_charges_e": {"H77": -0.05, "H80": -0.01, "mean of all atoms": 0.03}, "gap_eV": {"r²SCAN+rVV10": 1.68, "HSE06-D3(BJ)": 2.07}, "band_edges_from_the_vacuum_eV": {"r²SCAN+rVV10": {"highest_filled": -5.06, "lowest_empty": -3.38}, "HSE06-D3(BJ)": {"highest_filled": -5.27, "lowest_empty": -3.2}}, "dipole_e_Å": 0.01}, "the free molecule": {"bonded_neighbours_Å": {"Ge81": "H83 1.52, H85 1.52, H84 1.52, H82 1.52"}, "loewdin_charges_e": {"Ge81": 0.39, "mean of all atoms": 0.04}, "homo_lumo_gap_eV": {"r²SCAN+rVV10": 8.5, "HSE06-D3(BJ)": 8.66}}, "the bound molecule": {"bonded_neighbours_Å": {"H77": "Si53 1.49", "H80": "Ge56 1.54", "Ge81": "H85 1.52, H84 1.52, H82 1.52, H83 1.52"}, "loewdin_charges_e": {"H77": -0.06, "H80": -0.03, "Ge81": 0.36, "mean of all atoms": 0.03}, "gap_eV": {"r²SCAN+rVV10": 1.67, "HSE06-D3(BJ)": 2.07}, "dipole_e_Å": 0.02}}, "vibrations": {"method": "r²SCAN+rVV10, harmonic, with imaginary wavenumbers written as negative", "moving_atoms": "H4Ge", "zero_point_energy_less_the_reactants_eV": 0.03, "wavenumbers_per_cm": [2169, 2165, 2156, 2138, 932, 928, 814, 812, 811, 186, 152, 124, 34, 27, 24]}, "positions_Å": "Si53 -0.56 6.06 15.13; Ge56 3.27 2.17 15.14; H77 -0.24 5.67 16.54; H80 2.84 2.48 16.59; Ge81 2.50 5.26 17.92; H82 3.83 4.81 18.51; H83 2.65 5.43 16.41; H84 2.08 6.59 18.53; H85 1.43 4.21 18.21"}, "reactions": [{"sort": "exchange of its H with the face's Ge–H", "equation": "Ge–H* + GeH₄ → Ge–GeH₃* + H₂", "reacting_bonds": {"where_the_path's_search_began": "at a GeH bonded to two Ge and one Si, with that group's own hydrogen", "bonds_to_form": ["H76–H82", "Ge81–Ge52"], "bonds_to_break": ["Ge52–H76", "Ge81–H82"]}, "outcome": "One saddle was found on the path.", "clusters": "A value “on a cluster” is the slab's in ωB97M-V, plus the named method's less ωB97M-V's on H18Ge4Si2, which is cut from each structure around the reacting atoms, with H on its 11 cut bonds. A gas is its own cluster. Those runs are the DFT code's, all-electron and scalar-relativistic, with the functionals in x2c-TZVPPall with added diffuse functions, and with no counterpoise correction. CCSD(T) is on restricted Hartree–Fock orbitals, with a frozen core and frozen natural orbitals, in x2c-TZVPPall, and MP2 adds the step to x2c-QZVPPall with diffuse functions, without extrapolating. Whatever the cluster leaves out, such as most of a molecule's binding by dispersion, stays the hybrid's. As a test of the cut, the change from r²SCAN+rVV10 to ωB97M-V in the barrier differs by 0.06 eV between cluster and slab, or 3% of that value.", "values": [{"quantity": "barrier, from the bound molecule to the highest saddle", "eV": {"r²SCAN+rVV10": 2.04, "HSE06-D3(BJ)": 2.03, "optB88-vdW": 1.82, "rev-vdW-DF2": 1.78, "ωB97M-V": 2.4}, "agreement": "The slab's 5 methods with dispersion span 0.62 eV, or 30% of r²SCAN+rVV10's value."}, {"quantity": "energy of the highest saddle, from the reactants apart", "eV": {"r²SCAN+rVV10": 1.83, "CCSD(T) on a cluster": 2.19, "HSE06-D3(BJ)": 1.71, "optB88-vdW": 1.54, "rev-vdW-DF2": 1.58, "ωB97M-V": 2.12}, "agreement": "The slab's 5 methods with dispersion agree on the sign, and span 0.58 eV, or 32% of r²SCAN+rVV10's value."}, {"quantity": "reaction energy with all the products on the surface, from the reactants apart", "eV": {"r²SCAN+rVV10": -0.42, "CCSD(T) on a cluster": -0.43, "HSE06-D3(BJ)": -0.53, "optB88-vdW": -0.55, "rev-vdW-DF2": -0.48, "ωB97M-V": -0.38}, "agreement": "The slab's 5 methods with dispersion agree on the sign, and span 0.17 eV, or 40% of r²SCAN+rVV10's value."}, {"quantity": "reaction energy with the by-product in the gas, from the reactants apart", "eV": {"r²SCAN+rVV10": -0.41, "CCSD(T) on a cluster": -0.41, "HSE06-D3(BJ)": -0.5, "optB88-vdW": -0.52, "rev-vdW-DF2": -0.46, "ωB97M-V": -0.36}, "agreement": "The slab's 5 methods with dispersion agree on the sign, and span 0.16 eV, or 39% of r²SCAN+rVV10's value."}, {"quantity": "desorption energy of the by-product, which includes the surface's relaxation afterwards, with no barrier searched for", "eV": {"r²SCAN+rVV10": 0.01, "CCSD(T) on a cluster": 0.02, "HSE06-D3(BJ)": 0.03, "optB88-vdW": 0.03, "rev-vdW-DF2": 0.02, "ωB97M-V": 0.02}, "agreement": "The slab's 5 methods with dispersion agree on the sign, and span 0.02 eV."}], "states": [{"state": "the path's start", "is": "a minimum", "energy_eV": -0.19, "lengths_Å": {"H76–H82": 3.12, "Ge81–Ge52": 4.22, "Ge52–H76": 1.54, "Ge81–H82": 1.52}, "bonded_neighbours_Å": {"Ge52": "H76 1.54, Ge44 2.44, Ge45 2.45, Si49 2.45", "H76": "Ge52 1.54", "Ge81": "H84 1.52, H82 1.52, H85 1.52, H83 1.52", "H82": "Ge81 1.52"}, "loewdin_charges_e": {"Ge52": 0.08, "H76": -0.03, "Ge81": 0.36, "H82": -0.04, "mean of all atoms": 0.03}, "gap_eV": {"r²SCAN+rVV10": 1.68, "HSE06-D3(BJ)": 2.07}, "dipole_e_Å": 0.02}, {"state": "the saddle", "is": "a saddle", "energy_eV": 1.83, "lengths_Å": {"H76–H82": 0.81, "Ge81–Ge52": 3.78, "Ge52–H76": 2.28, "Ge81–H82": 2.08}, "angles_deg": {"Ge52–H76–H82": 168, "Ge81–H82–H76": 101, "H76–Ge52–Ge81": 37, "H82–Ge81–Ge52": 54}, "imaginary_wavenumber_per_cm": 389, "bonded_neighbours_Å": {"Ge52": "Si49 2.49, Ge44 2.50, Ge45 2.51", "H76": "H82 0.81", "Ge81": "H83 1.51, H84 1.51, H85 1.52, H79 1.76", "H82": "H76 0.81"}, "loewdin_charges_e": {"Ge52": -0.23, "H76": 0.08, "Ge81": 0.55, "H82": -0.01, "mean of all atoms": 0.03}, "gap_eV": {"r²SCAN+rVV10": 1.33, "HSE06-D3(BJ)": 1.69}, "dipole_e_Å": 0.38, "other_bonds_since_the_reactants": "H79–Ge81 formed"}, {"state": "the path's end", "is": "a minimum", "energy_eV": -0.42, "lengths_Å": {"H76–H82": 0.74, "Ge81–Ge52": 2.42, "Ge52–H76": 5.3, "Ge81–H82": 4.8}, "bonded_neighbours_Å": {"Ge52": "Ge81 2.42, Ge44 2.45, Ge45 2.45, Si49 2.46", "H76": "H82 0.74", "Ge81": "H85 1.52, H84 1.53, H83 1.53, Ge52 2.42", "H82": "H76 0.74"}, "loewdin_charges_e": {"Ge52": -0.02, "H76": 0.04, "Ge81": 0.28, "H82": 0.04, "mean of all atoms": 0.03}, "gap_eV": {"r²SCAN+rVV10": 1.68, "HSE06-D3(BJ)": 2.07}, "dipole_e_Å": 0.02}, {"state": "the surface after the step", "is": "a minimum", "lengths_Å": {"Ge81–Ge52": 2.42}, "bonded_neighbours_Å": {"Ge52": "Ge81 2.42, Ge44 2.45, Ge45 2.45, Si49 2.46", "Ge81": "H85 1.53, H83 1.53, H84 1.53, Ge52 2.42"}, "loewdin_charges_e": {"Ge52": -0.02, "Ge81": 0.28, "mean of all atoms": 0.03}, "gap_eV": {"r²SCAN+rVV10": 1.68, "HSE06-D3(BJ)": 2.07}, "band_edges_from_the_vacuum_eV": {"r²SCAN+rVV10": {"highest_filled": -5.05, "lowest_empty": -3.37}, "HSE06-D3(BJ)": {"highest_filled": -5.27, "lowest_empty": -3.19}}, "dipole_e_Å": 0.02}, {"state": "the leaving gas", "is": "a molecule of H₂", "lengths_Å": {"H76–H82": 0.74}, "bonded_neighbours_Å": {"H76": "H82 0.74", "H82": "H76 0.74"}, "loewdin_charges_e": {"H76": 0.04, "H82": 0.04, "mean of all atoms": 0.04}, "homo_lumo_gap_eV": {"r²SCAN+rVV10": 10.91, "HSE06-D3(BJ)": 11.48}}], "vibrations_at_its_top": {"method": "r²SCAN+rVV10, harmonic, with imaginary wavenumbers written as negative", "moving_atoms": "H6Ge", "zero_point_energy_less_the_reactants_eV": 0.0, "wavenumbers_per_cm": [3126, 2229, 2208, 2141, 1651, 994, 974, 826, 815, 810, 785, 773, 574, 559, 505, 251, 101, 98, 77, 30, -396]}, "positions_Å": {"the saddle": "Ge44 6.88 1.53 14.00; Ge45 9.55 4.18 13.91; Si49 6.11 5.03 15.15; Ge52 7.84 3.28 15.51; H76 8.67 2.67 17.54; H79 11.37 -0.18 16.42; Ge81 10.32 0.99 17.21; H82 9.07 2.34 18.17; H83 10.85 2.21 16.51; H84 9.02 0.37 16.74; H85 10.87 0.62 18.58", "the surface after the step": "Ge44 6.83 1.44 13.92; Ge45 9.63 4.24 13.84; Si49 6.08 5.06 15.12; Ge52 7.79 3.31 15.18; Ge81 8.51 2.68 17.41; H83 10.02 2.84 17.52; H84 8.16 1.22 17.67; H85 7.84 3.55 18.47"}}, {"sort": "scission of its Ge–H bond", "equation": "GeH₄ → GeH₃* + H*, opening one of the face's Si–Ge bonds", "reacting_bonds": {"where_the_path's_search_began": "with the molecule's Ge brought to a GeH bonded to three Si, and its H to a SiH bonded to three Ge, across the bond between those", "bonds_to_form": ["Ge81–Ge50", "H82–Si53"], "bonds_to_break": ["Ge81–H82", "Ge50–Si53"]}, "outcome": "One saddle was found on the path.", "clusters": "A value “on a cluster” is the slab's in HSE06-D3(BJ), plus the named method's less HSE06-D3(BJ)'s on H18Ge6Si4, which is cut from each structure around the reacting atoms, with H on its 12 cut bonds. A gas is its own cluster. Those runs are the DFT code's, all-electron and scalar-relativistic, with the functionals in x2c-TZVPPall with added diffuse functions, and with no counterpoise correction. Whatever the cluster leaves out, such as most of a molecule's binding by dispersion, stays the hybrid's. As a test of the cut, the change from r²SCAN+rVV10 to HSE06-D3(BJ) in the barrier differs by 0.01 eV between cluster and slab, or 1% of that value.", "values": [{"quantity": "barrier, from the bound molecule to the highest saddle", "eV": {"r²SCAN+rVV10": 2.1, "HSE06-D3(BJ)": 2.13, "optB88-vdW": 1.89, "rev-vdW-DF2": 1.9}, "agreement": "The slab's 4 methods with dispersion span 0.24 eV, or 11% of r²SCAN+rVV10's value."}, {"quantity": "energy of the highest saddle, from the reactants apart", "eV": {"r²SCAN+rVV10": 1.89, "HSE06-D3(BJ)": 1.81, "optB88-vdW": 1.62, "rev-vdW-DF2": 1.7, "ωB97M-V on a cluster": 1.89}, "agreement": "The slab's 4 methods with dispersion agree on the sign, and span 0.27 eV, or 14% of r²SCAN+rVV10's value."}, {"quantity": "reaction energy with all the products on the surface, from the reactants apart", "eV": {"r²SCAN+rVV10": -0.38, "HSE06-D3(BJ)": -0.49, "optB88-vdW": -0.46, "rev-vdW-DF2": -0.35, "ωB97M-V on a cluster": -0.47}, "agreement": "The slab's 4 methods with dispersion agree on the sign, and span 0.14 eV, or 37% of r²SCAN+rVV10's value."}], "states": [{"state": "the saddle", "is": "a saddle", "energy_eV": 1.89, "lengths_Å": {"Ge81–Ge50": 3.62, "H82–Si53": 1.72, "Ge81–H82": 1.6, "Ge50–Si53": 3.55}, "angles_deg": {"H82–Ge81–Ge50": 60, "Si53–Ge50–Ge81": 50, "Ge81–H82–Si53": 132, "Ge50–Si53–H82": 63}, "imaginary_wavenumber_per_cm": 97, "bonded_neighbours_Å": {"Ge50": "H74 1.57, Si47 2.40, Si42 2.42", "Si53": "H77 1.50, H82 1.72, Ge46 2.36, Ge45 2.37", "Ge81": "H85 1.51, H84 1.51, H83 1.53, H82 1.60", "H82": "Ge81 1.60, Si53 1.72"}, "loewdin_charges_e": {"Ge50": -0.31, "Si53": 0.4, "Ge81": 0.54, "H82": -0.06, "mean of all atoms": 0.03}, "gap_eV": {"r²SCAN+rVV10": 1.14, "HSE06-D3(BJ)": 1.56}, "dipole_e_Å": 0.43}, {"state": "the path's end", "is": "a minimum", "energy_eV": -0.38, "lengths_Å": {"Ge81–Ge50": 2.42, "H82–Si53": 1.49, "Ge81–H82": 2.73, "Ge50–Si53": 4.22}, "bonded_neighbours_Å": {"Ge50": "H74 1.55, Si47 2.40, Si42 2.40, Ge81 2.42", "Si53": "H82 1.49, H77 1.49, Ge46 2.37, Ge45 2.38", "Ge81": "H85 1.52, H83 1.53, H84 1.53, Ge50 2.42", "H82": "Si53 1.49"}, "loewdin_charges_e": {"Ge50": 0.01, "Si53": 0.32, "Ge81": 0.28, "H82": -0.08, "mean of all atoms": 0.03}, "gap_eV": {"r²SCAN+rVV10": 1.72, "HSE06-D3(BJ)": 2.12}, "dipole_e_Å": 0.02}]}, {"sort": "exchange of its H with the face's Si–H", "equation": "Si–H* + GeH₄ → Si–GeH₃* + H₂", "reacting_bonds": {"where_the_path's_search_began": "at a SiH bonded to one Ge and two Si, with that group's own hydrogen", "bonds_to_form": ["H79–H82", "Ge81–Si55"], "bonds_to_break": ["Si55–H79", "Ge81–H82"]}, "outcome": "One saddle was found on the path.", "doubts": ["Some of these results are doubtful; see the notes after them."], "clusters": "A value “on a cluster” is the slab's in ωB97M-V, plus the named method's less ωB97M-V's on H18Ge3Si3, which is cut from each structure around the reacting atoms, with H on its 11 cut bonds. A gas is its own cluster. Those runs are the DFT code's, all-electron and scalar-relativistic, with the functionals in x2c-TZVPPall with added diffuse functions, and with no counterpoise correction. CCSD(T) is on restricted Hartree–Fock orbitals, with a frozen core and frozen natural orbitals, in x2c-TZVPPall, and MP2 adds the step to x2c-QZVPPall with diffuse functions, without extrapolating. Whatever the cluster leaves out, such as most of a molecule's binding by dispersion, stays the hybrid's. As a test of the cut, the change from r²SCAN+rVV10 to ωB97M-V in the barrier differs by 0.15 eV between cluster and slab, or 6% of that value.", "values": [{"quantity": "barrier, from the bound molecule to the highest saddle", "eV": {"r²SCAN+rVV10": 2.31, "HSE06-D3(BJ)": 2.27, "optB88-vdW": 2.12, "rev-vdW-DF2": 2.07, "ωB97M-V": 2.68}, "agreement": "The slab's 5 methods with dispersion span 0.61 eV, or 26% of r²SCAN+rVV10's value."}, {"quantity": "energy of the highest saddle, from the reactants apart", "eV": {"r²SCAN+rVV10": 2.1, "CCSD(T) on a cluster": 2.5, "HSE06-D3(BJ)": 1.95, "optB88-vdW": 1.85, "rev-vdW-DF2": 1.87, "ωB97M-V": 2.4}, "agreement": "The slab's 5 methods with dispersion agree on the sign, and span 0.55 eV, or 26% of r²SCAN+rVV10's value."}, {"quantity": "reaction energy with all the products on the surface, from the reactants apart", "eV": {"r²SCAN+rVV10": -0.33, "CCSD(T) on a cluster": -0.33, "HSE06-D3(BJ)": -0.46, "optB88-vdW": -0.43, "rev-vdW-DF2": -0.37, "ωB97M-V": -0.3}, "agreement": "The slab's 5 methods with dispersion agree on the sign, and span 0.16 eV, or 48% of r²SCAN+rVV10's value."}, {"quantity": "reaction energy with the by-product in the gas, from the reactants apart", "eV": {"r²SCAN+rVV10": -0.3, "CCSD(T) on a cluster": -0.3, "HSE06-D3(BJ)": -0.42, "optB88-vdW": -0.38, "rev-vdW-DF2": -0.34, "ωB97M-V": -0.25}, "agreement": "The slab's 5 methods with dispersion agree on the sign, and span 0.17 eV, or 57% of r²SCAN+rVV10's value."}, {"quantity": "desorption energy of the by-product, which includes the surface's relaxation afterwards, with no barrier searched for", "eV": {"r²SCAN+rVV10": 0.02, "CCSD(T) on a cluster": 0.03, "HSE06-D3(BJ)": 0.05, "optB88-vdW": 0.05, "rev-vdW-DF2": 0.03, "ωB97M-V": 0.04}, "agreement": "The slab's 5 methods with dispersion agree on the sign, and span 0.03 eV."}], "notes": ["Where two minima follow each other on the path, the saddle between them wasn't located. They can differ in conformation or in bonding."], "states": [{"state": "the saddle", "is": "a saddle", "energy_eV": 2.1, "lengths_Å": {"H79–H82": 0.82, "Ge81–Si55": 3.83, "Si55–H79": 2.26, "Ge81–H82": 2.12}, "angles_deg": {"Si55–H79–H82": 169, "Ge81–H82–H79": 102, "H79–Si55–Ge81": 36, "H82–Ge81–Si55": 53}, "imaginary_wavenumber_per_cm": 414, "bonded_neighbours_Å": {"Si55": "Si47 2.37, Si48 2.38, Ge54 2.48", "H79": "H82 0.82", "Ge81": "H85 1.51, H84 1.51, H83 1.52, H76 1.72", "H82": "H79 0.82"}, "loewdin_charges_e": {"Si55": -0.2, "H79": 0.07, "Ge81": 0.52, "H82": -0.03, "mean of all atoms": 0.03}, "gap_eV": {"r²SCAN+rVV10": 1.22, "HSE06-D3(BJ)": 1.59}, "dipole_e_Å": 0.29, "other_bonds_since_the_reactants": "H76–Ge81 formed"}, {"state": "the path's end", "is": "a minimum", "energy_eV": -0.33, "lengths_Å": {"H79–H82": 0.74, "Ge81–Si55": 2.38, "Si55–H79": 4.09, "Ge81–H82": 3.67}, "bonded_neighbours_Å": {"Si55": "Si47 2.35, Si48 2.36, Ge81 2.38, Ge54 2.46", "H79": "H82 0.74", "Ge81": "H85 1.53, H83 1.53, H84 1.53, Si55 2.38", "H82": "H79 0.74"}, "loewdin_charges_e": {"Si55": 0.06, "H79": 0.02, "Ge81": 0.24, "H82": 0.05, "mean of all atoms": 0.03}, "gap_eV": {"r²SCAN+rVV10": 1.68, "HSE06-D3(BJ)": 2.07}, "dipole_e_Å": 0.02}, {"state": "the surface after the step", "is": "a minimum", "lengths_Å": {"Ge81–Si55": 2.37}, "bonded_neighbours_Å": {"Si55": "Si47 2.35, Si48 2.36, Ge81 2.37, Ge54 2.46", "Ge81": "H85 1.53, H83 1.53, H84 1.53, Si55 2.37"}, "loewdin_charges_e": {"Si55": 0.06, "Ge81": 0.25, "mean of all atoms": 0.03}, "gap_eV": {"r²SCAN+rVV10": 1.68, "HSE06-D3(BJ)": 2.08}, "band_edges_from_the_vacuum_eV": {"r²SCAN+rVV10": {"highest_filled": -5.08, "lowest_empty": -3.39}, "HSE06-D3(BJ)": {"highest_filled": -5.29, "lowest_empty": -3.21}}, "dipole_e_Å": 0.0}], "notes_on_the_results": {"doubts": ["By intermediate 1, Ge52–H76 parted too. The energies include that."]}}], "rates": {"about": "Rates are by transition-state theory, from each named method's energies on r²SCAN+rVV10's structures, with a value for each temperature. The spread is the range of the methods' logarithms. rev-vdW-DF2 and optB88-vdW are close kin, so their agreement shows little. Gases are ideal, with their translation, rigid rotation, symmetry number and spin. Calculated vibrations are r²SCAN+rVV10's harmonic ones, of the whole molecule and of the surface's light atoms that it engages. A small imaginary one counts as real, and any under 50 cm⁻¹ is raised to that. Estimated vibrations come from a rule of ours, which turns a gas's rigid motions into soft vibrations and is fitted to calculated ones, so their prefactors are only typical ones. On 919 calculated states, most of them outside that fit, it misses the free energy's thermal part by 12% on average (about 13-fold in a rate at 280 °C), and by far more with bulky ligands, so it's shifted to match a like calculated state where there is one. Every site is taken to cover 0.2 nm², to match the calculated one, to ignore its neighbours and to trap each molecule that strikes it while it's empty. Desorption follows from that by detailed balance. “At once” marks a constant over kT/h, about 10¹³ s⁻¹, where this theory fails and no spread is given. A reaction's rate is how fast an unreacted site is converted for good, if that were its only reaction. A product can fall back until its by-product leaves, or until a further step uses it up, which is assumed to take a second. Only the time that a site spends unreacted is counted, so a rate can exceed that step's. The rate includes the wait for a molecule, so it can't exceed the collisions, and methods that all reach that limit may still differ on the barrier. Tunnelling, other conformers and a weakly bound molecule's free gliding are left out, so the spread isn't the whole error. These are single steps on an ideal face, and not rates of growth.", "celsius": [150, 250, 350, 450], "gas_pressure_Pa": 10, "log10_collisions_with_a_site_per_second": [4.5, 4.4, 4.4, 4.3], "the_whole_molecule": {"vibrations": "calculated", "entropy_of_adsorption_J_per_mol_K_at_250_C_and_1_bar": -111, "desorption": {"log10_rate_constant_per_second": {"r²SCAN+rVV10": [12.8, "at once", "at once", "at once"], "rev-vdW-DF2": [12.9, "at once", "at once", "at once"], "optB88-vdW": [12.0, 12.4, 12.6, 12.8], "HSE06-D3(BJ)": [11.5, 12.0, 12.3, 12.5], "ωB97M-V": [11.9, 12.3, 12.6, 12.7], "spread": [1.4, null, null, null]}}, "log10_share_of_sites_taken_if_it_did_not_react": {"r²SCAN+rVV10": [-8.3, -8.6, -8.8, -8.9], "rev-vdW-DF2": [-8.4, -8.7, -8.8, -8.9], "optB88-vdW": [-7.5, -8.0, -8.3, -8.4], "HSE06-D3(BJ)": [-7.0, -7.6, -7.9, -8.1], "ωB97M-V": [-7.5, -7.9, -8.2, -8.4], "spread": [1.4, 1.1, 0.9, 0.8]}}, "reactions": [{"equation": "Ge–H* + GeH₄ → Ge–GeH₃* + H₂", "vibrations": "calculated", "over_its_transition_state_from_the_bound_molecule": {"log10_prefactor_per_second_at_250_C": 12.2, "arrhenius_activation_energy_eV_at_250_C": {"r²SCAN+rVV10": 2.02, "rev-vdW-DF2": 1.77, "optB88-vdW": 1.8, "HSE06-D3(BJ)": 2.01, "ωB97M-V": 2.38}, "log10_rate_constant_per_second": {"r²SCAN+rVV10": [-11.8, -7.2, -4.1, -1.8], "rev-vdW-DF2": [-8.8, -4.8, -2.0, -0.1], "optB88-vdW": [-9.2, -5.1, -2.3, -0.3], "HSE06-D3(BJ)": [-11.7, -7.1, -4.0, -1.7], "ωB97M-V": [-16.1, -10.7, -7.0, -4.3], "spread": [7.3, 5.9, 5.0, 4.2]}}, "log10_reverse_rate_constant_per_second": {"r²SCAN+rVV10": [-18.6, -13.6, -10.1, -7.7], "rev-vdW-DF2": [-16.5, -11.8, -8.7, -6.4], "optB88-vdW": [-16.8, -12.1, -8.9, -6.6], "HSE06-D3(BJ)": [-18.6, -13.5, -10.1, -7.6], "ωB97M-V": [-21.7, -16.0, -12.2, -9.4], "spread": [5.2, 4.2, 3.5, 3.0]}, "desorption_of_its_by_product": {"log10_prefactor_per_second_at_250_C": 10.3, "log10_rate_constant_per_second": {"r²SCAN+rVV10": [11.3, 11.1, 11.0, 10.9], "rev-vdW-DF2": [11.1, 11.0, 10.9, 10.8], "optB88-vdW": [11.0, 10.9, 10.8, 10.7], "HSE06-D3(BJ)": [11.0, 10.9, 10.8, 10.7], "ωB97M-V": [11.2, 11.0, 10.9, 10.8], "spread": [0.3, 0.2, 0.2, 0.2]}}, "log10_chance_that_a_colliding_molecule_reacts_before_it_leaves": {"r²SCAN+rVV10": [-24.6, -20.3, -17.3, -15.1], "rev-vdW-DF2": [-21.6, -17.9, -15.3, -13.3], "optB88-vdW": [-21.2, -17.5, -14.9, -13.1], "HSE06-D3(BJ)": [-23.1, -19.1, -16.3, -14.2], "ωB97M-V": [-28.0, -23.0, -19.6, -17.1], "spread": [6.8, 5.5, 4.7, 4.0]}, "log10_rate_per_site_per_second_if_it_were_the_only_reaction": {"r²SCAN+rVV10": [-20.1, -15.8, -12.9, -10.7], "rev-vdW-DF2": [-17.2, -13.4, -10.9, -9.0], "optB88-vdW": [-16.7, -13.0, -10.5, -8.7], "HSE06-D3(BJ)": [-18.7, -14.7, -11.9, -9.9], "ωB97M-V": [-23.6, -18.6, -15.2, -12.7], "spread": [6.9, 5.6, 4.7, 4.0]}}, {"equation": "GeH₄ → GeH₃* + H*, opening one of the face's Si–Ge bonds", "vibrations": "calculated and estimated", "over_its_transition_state_from_the_bound_molecule": {"log10_prefactor_per_second_at_250_C": 12.5, "log10_rate_constant_per_second": {"r²SCAN+rVV10": [-12.2, -7.5, -4.3, -2.0], "rev-vdW-DF2": [-9.8, -5.6, -2.7, -0.6], "optB88-vdW": [-9.7, -5.4, -2.6, -0.5], "HSE06-D3(BJ)": [-12.5, -7.8, -4.5, -2.2], "spread": [2.8, 2.4, 1.9, 1.7]}}, "log10_rate_per_site_per_second_if_it_were_the_only_reaction": {"r²SCAN+rVV10": [-20.5, -16.1, -13.1, -10.9], "rev-vdW-DF2": [-18.2, -14.2, -11.5, -9.6], "optB88-vdW": [-17.2, -13.4, -10.8, -9.0], "HSE06-D3(BJ)": [-19.6, -15.3, -12.4, -10.3], "spread": [3.3, 2.7, 2.3, 1.9]}}, {"equation": "Si–H* + GeH₄ → Si–GeH₃* + H₂", "vibrations": "calculated and estimated", "over_its_transition_state_from_the_bound_molecule": {"log10_prefactor_per_second_at_250_C": 12.4, "log10_rate_constant_per_second": {"r²SCAN+rVV10": [-14.7, -9.5, -6.0, -3.5], "rev-vdW-DF2": [-11.9, -7.3, -4.1, -1.8], "optB88-vdW": [-12.5, -7.7, -4.5, -2.2], "HSE06-D3(BJ)": [-14.3, -9.2, -5.7, -3.2], "ωB97M-V": [-19.2, -13.2, -9.1, -6.1], "spread": [7.3, 5.9, 5.0, 4.3]}}, "log10_rate_per_site_per_second_if_it_were_the_only_reaction": {"r²SCAN+rVV10": [-23.0, -18.1, -14.8, -12.4], "rev-vdW-DF2": [-20.3, -16.0, -13.0, -10.8], "optB88-vdW": [-20.0, -15.7, -12.8, -10.6], "HSE06-D3(BJ)": [-21.3, -16.7, -13.6, -11.3], "ωB97M-V": [-26.6, -21.1, -17.3, -14.5], "spread": [6.6, 5.4, 4.5, 3.9]}}]}, "run_times": ["placing of the adsorbate's starts, by geometry alone: 3 s on 4 vCPUs (Intel Xeon).", "relaxations with a learned potential, and not DFT, 2 runs (85 atoms): 1 to 6 s each on one shared H100.", "anneals by molecular dynamics, and relaxations with a learned potential, and not DFT, 4 runs (83 to 85 atoms): 34 to 93 s each on one shared H100.", "search for poses with the learned potential PET-MAD-S 1.6.0 and D3 (85 atoms): 718 s on 16 vCPUs (AMD EPYC).", "r²SCAN+rVV10 relaxation, with the learned potential PET-MAD choosing the steps, 16 runs (80 to 85 atoms): 42 to 189 s each on 16 vCPUs (AMD EPYC, Intel Xeon).", "r²SCAN+rVV10 single point, with a search for lower electronic states, 20 runs (80 to 85 atoms): 69 to 305 s each on 16 vCPUs (AMD EPYC, Intel Xeon).", "r²SCAN+rVV10 relaxation of a molecule in the DFT code, with the learned potential PET-MAD choosing the steps, 3 runs (2 to 5 atoms): 12 to 33 s each on 8 vCPUs (AMD EPYC, Intel Xeon).", "r²SCAN+rVV10 single point of a molecule in the DFT code, with a search for lower electronic states, 3 runs (2 to 5 atoms): 20 to 32 s each on 8 vCPUs (AMD EPYC, Intel Xeon).", "search for the step's paths with the learned potential PET-MAD and D3(BJ), 3 runs (85 atoms): 1,663 to 2,775 s each on 16 vCPUs (AMD EPYC, Intel Xeon).", "first guesses at the step's saddles with the learned potential PET-MAD and D3(BJ), 3 runs (85 atoms): 166 to 336 s each on 16 vCPUs (AMD EPYC, Intel Xeon).", "searches for saddles and their ends with a learned potential, and not DFT, 9 runs (85 atoms): 21 to 175 s each on one shared H100.", "turning groups about their bonds, with no energies, 3 runs: 2 to 3 s each on 4 vCPUs (AMD EPYC).", "checks of the proposed structures with the learned potential PET-MAD and D3(BJ), 3 runs (85 atoms): 37 to 64 s each on 8 vCPUs (AMD EPYC).", "r²SCAN+rVV10 search for saddles and their ends in the DFT code, with the learned potential PET-MAD choosing the steps, 3 runs (85 atoms): 653 to 2,555 s each on 32 vCPUs (AMD EPYC).", "rev-vdW-DF2 single point of a molecule in the DFT code, with a search for lower electronic states, 3 runs (2 to 5 atoms): 12 to 31 s each on 8 vCPUs (AMD EPYC, Intel Xeon).", "optB88-vdW single point of a molecule in the DFT code, with a search for lower electronic states, 3 runs (2 to 5 atoms): 12 to 32 s each on 8 vCPUs (AMD EPYC, Intel Xeon).", "HSE06-D3(BJ) single point of a molecule in the DFT code, with a search for lower electronic states, 3 runs (2 to 5 atoms): 12 to 35 s each on 8 vCPUs (AMD EPYC, Intel Xeon).", "rev-vdW-DF2 single point, with a search for lower electronic states, 2 runs (80 to 85 atoms): 60 to 67 s each on 16 vCPUs (AMD EPYC).", "optB88-vdW single point, with a search for lower electronic states, 2 runs (80 to 85 atoms): 61 to 126 s each on 16 vCPUs (AMD EPYC, Intel Xeon).", "HSE06-D3(BJ) single point, with a search for lower electronic states, 2 runs (80 to 85 atoms): 324 to 368 s each on 16 vCPUs (AMD EPYC).", "rev-vdW-DF2 single points on 3 structures in the DFT code, with a search for lower electronic states (85 atoms): 539 s on 16 vCPUs (Intel Xeon).", "optB88-vdW single points on 3 structures in the DFT code, with a search for lower electronic states (85 atoms): 662 s on 16 vCPUs (Intel Xeon).", "HSE06-D3(BJ) single points on 3 structures in the DFT code, with a search for lower electronic states (85 atoms): 1,262 s on 16 vCPUs (AMD EPYC).", "ωB97M-V single point of a molecule in the DFT code, with a search for lower electronic states, 3 runs (2 to 5 atoms): 32 to 119 s each on 8 vCPUs (AMD EPYC, Intel Xeon).", "ωB97M-V single point, with a search for lower electronic states, 2 runs (80 to 85 atoms): 1,348 to 1,464 s each on 16 vCPUs (AMD EPYC).", "rev-vdW-DF2 single points on 4 structures in the DFT code, with a search for lower electronic states, 2 runs (85 atoms): 197 to 515 s each on 16 vCPUs (AMD EPYC, Intel Xeon).", "optB88-vdW single points on 4 structures in the DFT code, with a search for lower electronic states, 2 runs (85 atoms): 234 to 236 s each on 16 vCPUs (AMD EPYC).", "HSE06-D3(BJ) single points on 4 structures in the DFT code, with a search for lower electronic states, 2 runs (85 atoms): 1,580 to 1,700 s each on 16 vCPUs (AMD EPYC).", "ωB97M-V single points on 4 structures in the DFT code, with a search for lower electronic states, 2 runs (85 atoms): 6,916 to 7,144 s each on 16 vCPUs (AMD EPYC).", "r²SCAN+rVV10 force constants by finite differences in the DFT code, 10 runs (80 to 85 atoms): 80 to 891 s each on 16 vCPUs (AMD EPYC, Intel Xeon).", "r²SCAN+rVV10 force constants by finite differences in the DFT code, 2 runs (2 to 5 atoms): 22 to 442 s each on 8 vCPUs (AMD EPYC, Intel Xeon).", "single points of a molecule or a capped cluster in HSE06-D3(BJ), ωB97M-V, r²SCAN+rVV10, in a triple-zeta basis, in the DFT code, 17 runs (2 to 28 atoms): 3 to 47 s each on 8 vCPUs (AMD EPYC).", "CCSD(T) of a molecule or a capped cluster in a triple-zeta basis, with MP2 in a quadruple-zeta one, in the DFT code, 10 runs (19 to 24 atoms): 62 to 280 s each on 16 vCPUs (AMD EPYC, Intel Xeon).", "CCSD(T) of a molecule or a capped cluster in a triple-zeta basis, with MP2 in a quadruple-zeta one, in the DFT code, 3 runs (2 to 5 atoms): 3 to 5 s each on 8 vCPUs (AMD EPYC)."]}